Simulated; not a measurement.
{"formula": "BaMg2Au2Sn2", "space_group": "R-3m", "property": "Mössbauer parameters", "of": {"nucleus": "119Sn"}, "method": {"name": "r²SCAN", "program": "dft", "known_error": "In our tests its isomer shifts missed 27 measured ones by 0.12 mm/s on average, and its splittings were typically a quarter off, and too large for tin(II)."}, "notes": ["The parameters are for atoms at rest. Velocities are for the γ ray of 23.87 keV. The splitting has the sign of eQVzz, for the excited level's tabulated quadrupole moment Q of −132 mb (Stone, IAEA, INDC(NDS)-0833, 2021).", "The isomer shift is against CaSnO₃ or SnO₂, from the density at the nucleus by a straight line that is fitted to the measured shifts of 27 sites. How well it ranks similar crystals hasn't been tested.", "Spin–orbit coupling is left out, which can move the gradients at and beside Au and Sn. In our tests it moved some heavy elements' by next to nothing, and Bi's in Bi₂Se₃ by over half."], "structure": {"cell": {"a": 4.681, "c": 27.774}, "sites": [["Ba", "3a", 0, 0, 0], ["Mg", "6c", 0, 0, 0.1386], ["Au", "6c", 0, 0, 0.4419], ["Sn", "6c", 0, 0, 0.2497]], "relaxed_in": "r²SCAN", "starting_structure": "a calculated one from the Alexandria database"}, "values": {"sites": {"Sn": {"isomer_shift_mm_per_s": 1.92, "quadrupole_splitting_mm_per_s": 0.4, "Vzz_1e21_V_per_m2": -4.77, "asymmetry": 0, "Vzz_axis": "along c (towards a neighbouring Mg)"}}}, "ground_state": {"method": "r²SCAN", "program": "dft", "energy_above_hull_meV_per_atom": 52, "magnetic_order": "none"}, "notes_on_the_results": {"notes": ["By Löwdin's projections, Sn's valence shell holds 1.55 s and 3.59 p electrons, of which the p orbital along the axis of Vzz holds 1.27 electrons, and the two across it 1.16 each on average. These counts move charge from anions to cations, so they compare only between sites with like neighbours, and to about 0.03 electron. In our tests an imbalance of under 0.2 electron followed the gradient poorly. In a few test crystals an s electron was worth about +3.6 mm/s of shift, and a p electron −0.4."]}, "run_times": {"this_property": ["r²SCAN single point with electric field gradients, 2 runs (7 atoms): 8 s (1,323 k-points) and 17 s (2,700 k-points) on 16 vCPUs.", "r²SCAN single point (7 atoms, 578 k-points): 21 s on 4 vCPUs (AMD EPYC).", "Together these used 8.1 vCPU-minutes."]}}